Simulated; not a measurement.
{"formula": "LaMgCuGa2", "space_group": "I-4m2", "property": "plasma frequency and Fermi velocity", "method": {"name": "r²SCAN", "program": "The DFT code and BoltzTraP2 26.3.1", "known_error": "In our tests on 28 metals, its plasma frequencies missed the measured ones by 13% in the median and were mostly too high, most of all in the magnets Fe and FeSn, at 1.7 and 2.6 times the measured."}, "notes": ["BoltzTraP2 interpolated the bands from 180 irreducible k-points. The sums over the Fermi surface are at 300 K, without spin–orbit coupling. The plasma frequency is Drude's, unscreened. All electrons are taken to have one mean free path λ, which isn't calculated. Correlations that make electrons heavier are left out."], "structure": {"cell": {"a": 4.321, "c": 10.948}, "sites": [["La", "2a", 0, 0, 0], ["Mg", "2c", 0, 0.5, 0.25], ["Cu", "2d", 0, 0.5, 0.75], ["Ga", "4e", 0, 0, 0.3861]], "relaxed_in": "r²SCAN", "starting_structure": "a calculated one from the Open Quantum Materials Database"}, "values": {"plasma_frequency_eV": 5.08, "rms_fermi_velocity_1e5_m_per_s": 6.98, "resistivity_times_mean_free_path_1e-16_ohm_m2": 14.3, "lowest_plasma_frequency_eV": 4.71, "highest_plasma_frequency_eV": 5.74, "resistivity_times_mean_free_path_along_best_axis_1e-16_ohm_m2": 11.6, "resistivity_times_mean_free_path_along_worst_axis_1e-16_ohm_m2": 16.1}, "ground_state": {"method": "r²SCAN", "program": "dft", "energy_above_hull_meV_per_atom": 78, "magnetic_order": "none"}, "notes_on_the_results": {"notes": ["The plasma frequency is 4.71 eV in the ab plane and 5.74 along c, with a root mean square of 5.08. On their own k-mesh, these sums have 0.41 states per eV and atom at the Fermi level.", "The resistivity times λ is 16.1 × 10⁻¹⁶ Ω m² in the ab plane and 11.6 along c, with a harmonic mean of 14.3."]}, "run_times": {"this_property": ["r²SCAN single point with band energies, 3 runs (5 atoms, 512 k-points): from 15 s (bands at 89 k-points) to 28 s (bands at 320 k-points) on 4 vCPUs (AMD EPYC), summing to 62 s.", "BoltzTraP2, band interpolation and Boltzmann transport, 2 runs (5 atoms, 5 bands): 10 s (89 irreducible k-points) and 12 s (180 irreducible k-points) on 4 vCPUs (AMD EPYC).", "Together these used 5.6 vCPU-minutes."]}}